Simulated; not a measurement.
{"what": "The least recoil energy that knocks NH₂ off a surface, as in sputtering and in the ion step of plasma atomic layer etching", "surface": "amorphous Si₂N₂O with 1.7 NH₂, 3.4 OH and 3.4 NH per nm²", "kick": "It's given to the group NH₂, led by its N, along the outward normal. All its atoms get the same velocity, whereas a real collision usually hits one. Of a recoil of the N alone, only 87% would be the motion of the group as a whole, so its threshold could be quite different.", "series": "Other records change the material, its ending, the modifier, its coverage, the kicked atoms or the angle.", "method": "Born–Oppenheimer molecular dynamics in plane-wave PAW DFT, with r²SCAN in VASP, a cutoff of 400 eV and no dipole correction. It has Γ alone, Gaussian smearing of 0.08 eV, whose free energy it follows, and the PAW files H, N, O and Si.", "search": "The kicked atoms are given one common velocity, and the rest start still, at 0 K. Velocity Verlet moves them on VASP's forces, with no thermostat and a time step that keeps each move under about 0.1 Å. As bonds stretch, the electrons are solved again from spin-polarised starts, and a lower state is taken. A trial near the threshold then goes back to about where that state became the lower. The energy that it still gains is added to the outward motion of the kicked atoms and their ligands. A trial ends once the leading atom has turned back, or has come clear, with whatever it carries, by 2.5 Å more than the covalent radii's sum and at least 4 Å, or by 0.8 Å less once it's over the whole slab and pulled by under 0.2 eV/Å. One that does neither in 1.6 ps or 700 steps, or that nears the slab's next image, counts as not leaving. One that is clear counts as leaving if it has energy to spare. That is its kinetic energy along the normal, less the binding that remains and the numerical drift of the total energy, of which a hot molecule, or one with atoms that weren't kicked, is charged only its rise's share. The binding comes from the slab and the fragment calculated apart, each neutral and as it stands. Kicks are tried until one that takes it off and one that doesn't lie within 6%. That assumes that a stronger kick never does less, which can fail where the atom runs into others or can take them with it. Where that seemed likely, a weaker kick was tried too.", "limits": "This is one site and one direction, and counts only the first flight. What leaves is taken to be neutral, and the electrons stay in their lowest state that was found. Their total spin is free to change, which a real flight may be too quick for, and would then cost more. There are no vibrations, which would spread the threshold, and no spin–orbit coupling, which would lower it for a heavy open-shell atom. It isn't the ion energy at which sputtering begins, since an ion passes on only part of its energy, and that has to be turned outwards.", "check_against_measurements": "Three thresholds in r²SCAN were checked against electron-beam damage. A threshold's largest part is the energy to free an atom, which was checked by 24 elements' cohesive energies, without zero-point or spin–orbit terms. In r²SCAN those are a mean of 0.36 eV (6%) off, and the differences between elements 0.51 eV (25%), of which 94% have the right sign. The three thresholds meet the marks that were set beforehand, and those differences miss theirs, of 20%. Neither check has a surface of this sort, so it's unchecked.", "slab": "H₂₄N₃₈O₁₈Si₃₅, over 118 Å². The slab was cut from a glass that learned NEP potentials quenched from the melt, and that r²SCAN+rVV10 relaxed to zero stress. Its lower part is held, and the cut bonds there are capped with H. The learned PET-MAD-S 1.6 annealed both the glass and the slab's top, and r²SCAN+rVV10 then chose among several forms. This is one patch of 1.2 nm² of one glass, whose sites differ from each other and from other patches'. Its top has tetrahedra that share an edge, which may be unusually reactive. A search found a rearranged form of the unmodified surface that r²SCAN+rVV10 puts 2.60 eV a cell lower, which wasn't used. Its lattice is r²SCAN+rVV10's, from our DFT code. Its free atoms were relaxed in r²SCAN in VASP, to a largest force of 0.03 eV/Å.", "threshold_in_r²SCAN": {"eV": 5.55, "between_eV": [5.403, 5.7], "found": "as the middle of those two kicks, to within 2.7%", "the_N_leaves_just_above_it_as": "NH₂", "ratio_to_the_frozen_removal_energy": 1.12}, "the_kicked_atoms": {"about": "In r²SCAN, before the kick. Bonds are judged by distance, up to 1.25 times the covalent radii's sum, but none is counted between a compound's cations, and only one for an H on a non-metal. Bader's charges scatter by about 0.1 e between like atoms.", "kicked_mass_Da": 16.0, "depth_of_the_N_under_the_highest_atom_Å": 0.66, "bonds_to_the_rest_Å": {"N–Si": [1.71]}, "bonds_within_the_group_Å": {"N–H": [1.01, 1.01]}, "Bader_charges_e": {"the_kicked_N": -1.63, "the_whole_group": -0.76, "mean_of_the_atoms_that_hold_it": {"Si": 3.16}}, "the_slab's_gap_on_these_k_points_eV": 4.48}, "frozen_removal_energy": {"about": "The energy to take the kicked atoms far away with every atom frozen, theirs and the slab's, as single points on the r²SCAN structure. The slab and the free atoms are each neutral, and each the lowest that a few starting spins led to. The other methods start from r²SCAN's electronic states, and only rVV10 has long-range dispersion. Nothing relaxes, so it's more than a desorption energy.", "eV": {"r²SCAN": 4.97, "r²SCAN+rVV10": 5.06, "PBEsol": 5.32, "RPBE": 4.67, "HSE06": 5.04}, "the_methods": "agree that it costs energy", "spread_eV": 0.65, "spread_%_of_r²SCAN's": 13.1, "moments_in_r²SCAN_μB": {"free NH₂": 1, "the slab that is left": 1.0}}, "trials_in_r²SCAN": [{"kick_eV": 5.403, "outcome": "the N turned back", "after_fs": 109, "steps_calculated": 86, "highest_rise_of_the_group's_centre_Å": 2.01, "gained_by_changes_of_spin_state_eV": 0.01, "drift_of_the_total_energy_%_of_the_kick": 1.5}, {"kick_eV": 5.7, "outcome": "NH₂ leaves", "after_fs": 72, "steps_calculated": 56, "highest_rise_of_the_group's_centre_Å": 2.43, "kinetic_energy_along_the_normal_eV": 0.21, "binding_that_remains_eV": 0.12, "spare_eV": 0.02, "gained_by_changes_of_spin_state_eV": 0.03, "drift_of_the_total_energy_%_of_the_kick": 1.2}, {"kick_eV": 6.014, "outcome": "NH₂ leaves", "after_fs": 61, "steps_calculated": 49, "highest_rise_of_the_group's_centre_Å": 2.55, "kinetic_energy_along_the_normal_eV": 0.59, "binding_that_remains_eV": 0.16, "spare_eV": 0.38, "gained_by_changes_of_spin_state_eV": 0.01, "drift_of_the_total_energy_%_of_the_kick": 1.0}, {"kick_eV": 7.265, "outcome": "NH₂ leaves", "after_fs": 34, "steps_calculated": 26, "highest_rise_of_the_group's_centre_Å": 2.12, "kinetic_energy_along_the_normal_eV": 1.87, "binding_that_remains_eV": 0.14, "spare_eV": 1.67, "gained_by_changes_of_spin_state_eV": 0.26, "drift_of_the_total_energy_%_of_the_kick": 0.8}], "the_slowest_flight_that_left": {"about": "In r²SCAN, after the kick of 5.7 eV. The rise, the kinetic energy and the pull are along the normal, for the centre of mass of the kicked atoms with any ligands that hung on them, less any that have broken away. Their moment is that within the PAW spheres, which hold only part of it.", "columns": ["fs", "rise_Å", "kinetic_energy_eV", "the_cell's_potential_energy_eV", "pull_back_eV_per_Å", "moment_μB"], "rows": [[6.81, 0.53, 3.92, 1.74, 4.57, 0.0], [15.41, 1.02, 1.88, 3.41, 3.45, 0.0], [28.91, 1.52, 0.7, 4.57, 1.19, 0.46], [49.91, 2.03, 0.36, 4.96, 0.51, 0.57]], "hardest_pull_eV_per_Å": 4.58, "at_a_rise_of_Å": 0.44, "as_NH₂_comes_clear": {"angle_from_the_normal_deg": 23, "kinetic_energy_of_its_sideways_motion_eV": 0.04, "kinetic_energy_of_its_rotation_and_vibration_eV": 0.08, "kinetic_energy_of_the_slab_eV": 0.24, "largest_move_of_an_atom_of_the_slab_Å": 0.43}}, "tests_of_the_method": {"The frozen removal energy in r²SCAN on a shifted 2×2 mesh": {"eV": 4.98, "difference_eV": 0.0, "difference_%": 0.0}}, "structure": {"about": "In Å, with atoms counted from 0.", "cell": [[10.922, 0.0, 0.0], [0.068, 10.791, 0.0], [0.0, 0.0, 25.7]], "symbols": ["N", "O", "Si", "N", "N", "Si", "Si", "N", "Si", "N", "Si", "Si", "N", "Si", "N", "Si", "Si", "N", "N", "N", "N", "N", "O", "Si", "O", "O", "Si", "N", "N", "Si", "Si", "N", "Si", "Si", "N", "Si", "Si", "O", "O", "Si", "N", "N", "O", "N", "N", "Si", "O", "N", "N", "Si", "O", "N", "Si", "Si", "Si", "N", "Si", "N", "N", "Si", "N", "Si", "Si", "Si", "N", "N", "N", "O", "O", "N", "O", "Si", "Si", "O", "Si", "Si", "N", "O", "N", "Si", "N", "Si", "N", "Si", "N", "H", "H", "H", "H", "H", "H", "H", "H", "H", "H", "H", "H", "H", "H", "H", "H", "O", "H", "O", "H", "N", "H", "H", "O", "H", "O", "H", "N", "H", "H"], "positions": [[0.896, 10.101, 2.853], [9.733, 1.228, 3.785], [10.594, 10.637, 3.956], [7.094, 8.241, 3.956], [2.712, 3.195, 4.079], [10.137, 7.73, 4.165], [4.576, 6.609, 4.206], [9.49, 9.339, 4.226], [7.427, 6.565, 4.23], [7.232, 0.273, 4.261], [1.631, 9.395, 4.302], [1.142, 3.917, 4.402], [7.762, 3.068, 4.436], [8.35, 1.5, 4.583], [0.922, 7.84, 4.628], [7.85, 9.495, 4.861], [3.59, 1.934, 4.909], [8.939, 6.819, 5.06], [6.018, 6.035, 5.082], [0.775, 10.541, 5.269], [3.588, 7.161, 5.469], [1.164, 5.246, 5.554], [0.424, 2.97, 5.571], [1.85, 6.815, 5.665], [4.874, 2.335, 5.835], [2.588, 1.441, 6.069], [8.107, 3.356, 6.133], [8.503, 1.684, 6.304], [9.365, 4.446, 6.44], [9.002, 6.091, 6.548], [0.161, 4.258, 6.594], [7.649, 9.655, 6.616], [1.459, 0.439, 6.61], [6.163, 5.465, 6.73], [6.686, 3.827, 6.952], [3.834, 7.179, 7.191], [7.768, 0.534, 7.255], [2.45, 10.034, 7.278], [10.336, 6.604, 7.296], [5.57, 2.562, 7.292], [2.104, 7.258, 7.349], [7.524, 6.305, 7.395], [4.797, 5.891, 7.499], [0.436, 1.039, 7.892], [6.267, 1.102, 7.966], [1.81, 8.778, 8.079], [4.387, 8.371, 8.158], [0.421, 4.015, 8.327], [0.139, 9.105, 8.085], [7.959, 9.213, 8.334], [4.616, 3.348, 8.326], [8.804, 10.729, 8.536], [10.425, 7.636, 8.558], [0.838, 2.414, 8.875], [10.47, 10.611, 8.686], [8.825, 7.914, 8.976], [7.999, 6.415, 9.04], [2.456, 2.225, 9.344], [6.64, 9.344, 9.443], [5.929, 0.19, 9.463], [8.985, 5.158, 9.77], [3.986, 8.98, 9.677], [10.749, 5.07, 9.719], [3.684, 3.369, 9.62], [2.309, 8.679, 9.733], [0.366, 6.738, 9.709], [4.315, 10.69, 9.779], [10.915, 2.149, 10.277], [3.175, 4.815, 10.117], [6.878, 6.463, 10.31], [10.73, 10.475, 10.316], [3.245, 1.129, 10.442], [1.369, 7.672, 10.788], [6.615, 1.049, 10.685], [6.447, 8.11, 10.733], [7.719, 5.069, 11.004], [4.358, 2.429, 10.92], [6.733, 3.771, 10.948], [4.773, 8.213, 10.968], [0.333, 0.878, 11.248], [0.608, 4.573, 11.169], [2.248, 5.014, 11.481], [2.016, 0.676, 11.545], [6.011, 2.378, 11.41], [2.343, 6.682, 11.798], [0.708, 9.594, 2.0], [6.426, 8.573, 3.28], [3.106, 3.447, 3.18], [6.286, 0.528, 4.525], [7.761, 3.693, 3.649], [10.115, 7.177, 2.79], [3.903, 5.499, 3.486], [4.85, 7.588, 3.139], [7.608, 5.787, 2.981], [3.095, 9.39, 4.338], [0.412, 4.178, 3.15], [4.053, 0.94, 3.923], [4.242, 7.465, 11.414], [2.208, 6.923, 12.777], [2.283, 10.743, 12.231], [0.335, 3.676, 11.549], [0.475, 8.47, 11.901], [10.777, 9.108, 11.51], [7.34, 8.539, 12.037], [7.753, 7.803, 12.511], [8.303, 5.276, 12.588], [8.075, 4.568, 13.276], [9.274, 5.559, 12.686], [10.496, 0.974, 12.672], [9.538, 0.863, 12.68], [2.839, 4.15, 12.723], [3.351, 3.37, 12.435], [6.308, 2.182, 13.078], [5.913, 2.841, 13.739], [6.256, 1.241, 13.452]], "held_atoms": [0, 1, 2, 3, 4, 5, 6, 7, 8, 9, 10, 11, 12, 13, 14, 15, 16, 17, 18, 19, 20, 21, 22, 23, 24, 25, 26, 27, 28, 29, 30, 85, 86, 87, 88, 89, 90, 91, 92, 93, 94, 95, 96], "kicked_atoms": [112, 113, 114], "direction_of_the_kick": [0, 0, 1], "moves_of_over_0.2_Å_by_the_end_of_the_trial_at_5.7_eV": {"O 73": [-0.04, -0.07, 0.24], "O 77": [0.08, -0.03, 0.42], "Si 83": [-0.1, -0.02, 0.18], "H 106": [0.11, 0.23, 0.17], "H 107": [0.07, 0.24, 0.07], "N 112": [-0.17, 0.34, 2.44], "H 113": [-0.59, 0.03, 2.31], "H 114": [-0.08, 0.31, 2.45]}}, "run_times": ["r²SCAN relaxation in VASP (115 atoms): 562 s on 32 vCPUs (Intel Xeon).", "single point in VASP (r²SCAN), 7 runs (112 to 115 atoms): 48 to 273 s each on 32 vCPUs (AMD EPYC, Intel Xeon).", "single points of a free atom or molecule in VASP, in several spin states (r²SCAN), 4 runs (3 atoms): 33 to 38 s each on 16 vCPUs (AMD EPYC, Intel Xeon).", "a leg of a r²SCAN trajectory in VASP, 4 runs (115 atoms): 1,417 to 4,344 s each on 32 vCPUs (AMD EPYC, Intel Xeon).", "single points in VASP (r²SCAN, r²SCAN+rVV10, PBEsol, RPBE), 2 runs (112 to 115 atoms): 89 to 150 s each on 32 vCPUs (AMD EPYC, Intel Xeon).", "single points of a free atom or molecule in VASP, in several spin states (r²SCAN, r²SCAN+rVV10, PBEsol, RPBE) (3 atoms): 73 s on 16 vCPUs (AMD EPYC).", "r²SCAN single point in VASP, with Bader's charges by critic2 (115 atoms): 102 s on 32 vCPUs (AMD EPYC).", "single points in VASP (r²SCAN, HSE06), 2 runs (112 to 115 atoms): 320 to 429 s each on 32 vCPUs (AMD EPYC).", "single points of a free atom or molecule in VASP, in several spin states (r²SCAN, HSE06) (3 atoms): 39 s on 16 vCPUs (AMD EPYC)."]}